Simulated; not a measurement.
{"series": "Core levels after adsorption of OHx on α-cristobalite SiO₂(101) with 4.9 single silanols per nm²", "what_changes": "the number of H", "about": "These values are gathered from the members' own records, and the series may have further members that aren't given here. A pair of members is compared in the methods that have both. The methods disagree on it if two put it in opposite orders, each by more than any stated margin, and it's otherwise too close to tell if one is within that margin. Signs are counted likewise. A percentage is null where the mean size is within the margin. Agreement between methods doesn't show that they're right.", "quantities": [{"quantity": "O 1s binding energy from the clean face's vacuum level, in eV", "methods_and_checks": ["Plane-wave PAW DFT in VASP 6.6.1, as the difference of total energies with and without a core hole, corrected on a surface for the hole's periodic images. Each functional takes the same structure, which r²SCAN+rVV10 in our DFT code relaxed, mostly from a learned potential's proposal. Each element's binding energies are tied to one measured line, so the functionals' agreement on their size shows little, and it's their changes between members that test them. The runs have a frozen core, and on our test molecules r²SCAN's 2p shifts of Al, Si, P and S were on average 6 to 7% larger than all-electron PySCF's, by up to 0.6 eV, and some metals' were off by as large a share or more. A small shift whose initial- and final-state parts nearly cancel can be off by a larger one. A member with unlike atoms of an element gives the sort that its note names. Unless the quantity names an element, that atom can be of another element from one member to the next, as the one that binds comes first. Outside metals each face has its own zero, its vacuum level, so a change of binding energy between faces includes that of their potentials, and spectra wouldn't show it as it stands. Members can differ in their site and coverage, and their own records have the known errors."], "members": [{"member": "O", "note": "1s of O, bonded to O and Si of the surface; its own record has a doubt; its sort is unchecked against measurements. Its energy was slow to settle, probably as electrons drifted into a level that the hole pulls down, so every functional's value may include some or all of that transfer.", "HSE06": 539.0}, {"member": "H2O", "note": "1s of O in H2O (which has no bond to the surface), bonded to 2 H; its sort is unchecked against measurements", "r²SCAN": 539.8, "HSE06": 539.79, "PBEsol": 539.76}]}]}